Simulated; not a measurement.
{"formula": "AgTh2(PO4)3", "space_group": "Cc", "property": "relaxed structure and formation energy", "method": {"name": "r²SCAN", "program": "our DFT code", "known_error": "On oxides and halides in our tests, it missed measured formation enthalpies by 0.07 eV per atom and volumes by 1% on average. Its competing phases and elements may have used any of our builds. Put on one zero, their energies agreed within 0.13 meV per atom in nine of ten, but about one magnetic run in fifty ended in another state."}, "notes": ["A learned potential took the relaxation's first steps, and DFT finished it. No distortion of lower symmetry was looked for, except any that an order of spins or orbitals brings, so the crystal may be unstable against one.", "The values with spin–orbit coupling rest on a further run, with no atom moved. All the others leave it out. In our tests on ThN and ThTe, the coupling raised the formation energy by 0.01 eV per atom in our DFT code, but by 0.06 and 0.03 in VASP.", "The hull is built from a list of measured and predicted phases of these elements, in the same method. Most of those were relaxed by a learned potential and then loosely by DFT, which in a few left the potential's cell as it was.", "In our tests the cohesive energies of 22 transition metals missed by 0.4 eV per atom on average, and a compound carries its elements' errors in proportion.", "In our tests the cohesive energies of Th to Cm missed by up to 1 eV per atom.", "A label such as Th1 counts that element's sites, in the structure's order.", "The formation energy is relative to fcc Ag, fcc Th, black P (measured enthalpies usually start from red P or else from white P, which lies higher) and O₂ molecules.", "Our list of phases has no other structure of this formula, so none was compared.", "Thorium has no stable isotope, so this crystal is radioactive.", "r²SCAN puts Cu's and Ag's filled d levels too high, so such a compound's gap is typically 0.8 to 1.5 eV too narrow, and can close."], "values": {"formation_energy_eV_per_atom": -2.919, "energy_above_hull_meV_per_atom": 0, "cohesive_energy_eV_per_atom": 6.2, "band_gap_eV": 4.23, "gap_is_direct": false, "least_direct_gap_eV": 4.25, "density_g_per_cm3": 5.95, "volume_Å3_per_atom": 13.29, "magnetic_order": "none", "formation_energy_with_spin_orbit_eV_per_atom": -2.918, "band_gap_with_spin_orbit_eV": 4.14, "least_direct_gap_with_spin_orbit_eV": 4.16, "dimensions_of_bonding": 3, "is_polar": true, "nearest_neighbours_Å": {"P–O": 1.52, "Th–O": 2.33, "Ag–O": 2.38}, "neighbours": {"Ag": "7 O at 2.38 to 3.02 Å [2 more O at 3.34 to 3.40 Å]", "Th1 and Th2": "9 O at 2.33 to 2.69 Å [more O from 3.62 Å]", "P1, P2 and P3": "4 O at 1.52 to 1.56 Å", "O1, O4 and O12": "1 P at 1.53 to 1.54 Å, 1 Ag at 2.38 to 2.64 Å and 1 Th at 2.36 to 2.49 Å", "O2": "1 P at 1.55 Å, 2 Th at 2.50 and 2.69 Å and 1 Ag at 2.76 Å", "O3": "1 P at 1.53 Å, 1 Th at 2.39 Å and 2 Ag at 2.70 and 2.99 Å", "O5, O6, O7, O8 and O11": "1 P at 1.54 to 1.56 Å and 2 Th at 2.43 to 2.56 Å", "O9 and O10": "1 P at 1.52 Å and 1 Th at 2.33 to 2.37 Å"}, "shortest_distances_of_other_pairs_Å": {"Ag–P": 3.38}, "lowest_mixture_of_other_formulas": [{"formula": "Th4(PO4)4(P2O7)", "space_group": "Pmc2_1", "share_of_atoms": 0.815, "formation_energy_eV_per_atom": -3.131, "structure_is_from": "the Materials Project"}, {"formula": "Ag3PO4", "space_group": "C2/c", "share_of_atoms": 0.148, "formation_energy_eV_per_atom": -1.234, "structure_is_by_analogy": true}, {"formula": "ThO2", "space_group": "Fm-3m", "share_of_atoms": 0.037, "formation_energy_eV_per_atom": -4.194, "structure_is_from": "the Materials Project"}], "energy_above_that_mixture_meV_per_atom": -30}, "structure": {"cell": {"a": 17.494, "b": 6.818, "c": 8.164, "beta": 100.72}, "sites": [["Ag", "4a", 0.006, 0.0919, -0.0125], ["Th", "4a", 0.1247, 0.4054, 0.6497], ["Th", "4a", 0.319, 0.0904, 0.5761], ["P", "4a", 0.1604, 0.0861, 0.3051], ["P", "4a", 0.2814, 0.4151, 0.9266], ["P", "4a", 0.4738, 0.1009, 0.8505], ["O", "4a", 0.002, 0.257, 0.4952], ["O", "4a", 0.0413, 0.4507, 0.8643], ["O", "4a", 0.1091, 0.0964, 0.7787], ["O", "4a", 0.1239, 0.2527, 0.1923], ["O", "4a", 0.173, 0.1471, 0.4918], ["O", "4a", 0.1954, 0.459, 0.9418], ["O", "4a", 0.2449, 0.0445, 0.285], ["O", "4a", 0.2685, 0.3505, 0.7399], ["O", "4a", 0.3143, 0.2481, 0.0408], ["O", "4a", 0.3312, 0.4008, 0.4536], ["O", "4a", 0.3969, 0.0045, 0.3629], ["O", "4a", 0.4544, 0.1959, 0.6773]], "relaxed_in": "r²SCAN", "before_relaxation": {"source": "a guess, made by putting other elements into another crystal's structure, and relaxing or resizing it with learned potentials", "space_group": "Cc", "cell": {"a": 17.491, "b": 6.796, "c": 8.153, "beta": 100.88}, "sites": [["Ag", "4a", 0, 0.0809, 0], ["Th", "4a", 0.1251, 0.4061, 0.6502], ["Th", "4a", 0.3184, 0.0901, 0.5761], ["P", "4a", 0.1598, 0.0863, 0.3045], ["P", "4a", 0.2823, 0.415, 0.9268], ["P", "4a", 0.4738, 0.0962, 0.8504], ["O", "4a", 0.0013, 0.2617, 0.4962], ["O", "4a", 0.042, 0.4484, 0.8645], ["O", "4a", 0.1089, 0.0972, 0.7768], ["O", "4a", 0.1234, 0.2535, 0.1915], ["O", "4a", 0.1724, 0.1467, 0.4915], ["O", "4a", 0.1966, 0.4593, 0.9422], ["O", "4a", 0.2445, 0.046, 0.2845], ["O", "4a", 0.2695, 0.35, 0.7398], ["O", "4a", 0.3152, 0.2472, 0.0412], ["O", "4a", 0.3328, 0.4017, 0.4545], ["O", "4a", 0.3966, 0.0092, 0.361], ["O", "4a", 0.4544, 0.1929, 0.6773]]}}, "notes_on_the_results": {"notes": ["Through its 7 O, Ag shares edges with 4 Th and 1 P, and corners with 2 Ag and 5 P. Through its 9 O, Th1 shares edges with 3 Ag, 3 Th and 2 P, and corners with 5 P. Through its 9 O, Th2 shares edges with 1 Ag, 3 Th and 2 P, and corners with 5 P. Through its 4 O, P1 shares edges with 1 Ag and 1 Th, and corners with 1 Ag and 4 Th. Through its 4 O, P2 shares an edge with 1 Th, and corners with 1 Ag and 4 Th. Through its 4 O, P3 shares edges with 2 Th, and corners with 3 Ag and 2 Th.", "The Ag₃PO₄ in the mixture lies 12 meV per atom below a measured form, which is in space group P-43n (COD 1007043).", "The relaxed crystal is itself among the listed phases, one built by analogy with a form of NaTh₂P₃O₁₂.", "No moments survive from a start with parallel spins.", "The band gap is indirect, from the zone-boundary point k = (0.5, 0.5, 0) to Γ. The least direct gap lies at Γ. Here k is in the reciprocal axes of the conventional cell."]}, "run_times": {"relaxation_and_ground_state": ["The learned potential PET-MAD, first guess at the structure, which DFT may not use (36 atoms): 22 s on 4 vCPUs (AMD EPYC).", "Our DFT code, r²SCAN single point, 2 runs (36 atoms): 15 s (100 k-points) and 22 s (30 k-points, spin-polarised) on 16 vCPUs.", "Our DFT code, r²SCAN single point (36 atoms, 15 k-points): 43 s on 4 vCPUs (Intel Xeon).", "Our DFT code, r²SCAN relaxation (36 atoms, 30 k-points, 6 steps): 44 s on 16 vCPUs (Intel Xeon).", "Our DFT code, r²SCAN single point with band energies, 2 runs (36 atoms, 30 k-points): 22 s (bands at 64 k-points) and 35 s (bands at 27 k-points) on 16 vCPUs.", "Our DFT code, r²SCAN+SOC single point with band energies (36 atoms, 15 k-points, bands at 9 k-points): 53 s on 16 vCPUs (Intel Xeon).", "Together these used 55 vCPU-minutes."]}}